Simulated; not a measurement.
{"formula": "MgAsS2Br", "space_group": "C2/m", "property": "effective masses", "method": {"name": "r²SCAN+rVV10 without spin–orbit coupling or phonons, as the bare bands' conductivity masses, averaged over each edge's carriers at 300 K", "program": "The DFT code and BoltzTraP2 26.3.1", "known_error": "In our tests against HSE06 with spin–orbit coupling, r²SCAN's mean masses were 8% off for the electrons of 12 semiconductors and 13% off for the holes of nine, which were mostly too light."}, "notes": ["The layers lie in the bc plane.", "A carrier's mass is the harmonic mean over directions.", "The distance to the next band is the least at one k-point, among the states within 0.1 eV of the edge.", "Coordinates of k are in the reciprocal axes of the conventional cell.", "The remaining notes are on the crystal's structure and ground state.", "The gap in r²SCAN+rVV10 is typically 20 to 30% too narrow, by our tests."], "structure": {"cell": {"a": 12.539, "b": 3.672, "c": 9.572, "beta": 90.91}, "sites": [["Mg", "2a", 0, 0, 0], ["Mg", "2c", 0, 0, 0.5], ["As", "4i", 0.3003, 0, 0.1735], ["S", "4i", 0.0828, 0, 0.7594], ["S", "4i", 0.3591, 0, 0.951], ["Br", "4i", 0.3693, 0, 0.5828]], "relaxed_in": "r²SCAN+rVV10", "starting_structure": "a calculated one from the Open Quantum Materials Database"}, "values": {"electron_mass_mₑ": 0.46, "electron_masses_by_direction_mₑ": {"along b": 0.17, "at 23° from [101]": 1.9, "at 8° from [10−1]": 6.0}, "electron_mass_within_layers_mₑ": 0.32, "electron_density_of_states_mass_mₑ": 1.6, "effective_density_of_conduction_states_at_300_K_per_cm3": 4.9e+19, "conduction_bottom_at": "near k = (0.58, 0, 0.06)", "distance_to_the_next_conduction_band_eV": 0.71, "hole_mass_mₑ": 1.7, "hole_masses_by_direction_mₑ": {"at 2° from [101]": 0.93, "along b": 1.8, "at 13° from [10−1]": 7.1}, "hole_mass_within_layers_mₑ": 1.9, "hole_density_of_states_mass_mₑ": 3.9, "effective_density_of_valence_states_at_300_K_per_cm3": 1.9e+20, "valence_top_at": "near k = (0.58, 0, 0.06)", "distance_to_the_next_valence_band_eV": 0.08}, "ground_state": {"method": "r²SCAN+rVV10", "program": "dft", "energy_above_hull_meV_per_atom": 21, "magnetic_order": "none"}, "run_times": {"this_property": ["r²SCAN+rVV10 single point with band energies, 5 runs (10 atoms, 40 k-points): from 9 s (bands at 85 k-points) to 17 s (bands at 255 k-points) on 16 vCPUs (Intel Xeon), summing to 55 s.", "r²SCAN+rVV10 single point with band energies (10 atoms, 40 k-points, bands at 2 k-points): 10 s on 4 vCPUs (Intel Xeon).", "BoltzTraP2, band interpolation and Boltzmann transport (10 atoms, 4 bands, 574 irreducible k-points): 5 s on 4 vCPUs (AMD EPYC).", "Together these used 16 vCPU-minutes."]}}